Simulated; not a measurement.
{"formula": "Hf5ZrRu4", "space_group": "P4/mmm", "property": "core-level shift in X-ray photoemission", "of": {"line": "Zr 3d", "reference": "zirconium, in space group 194"}, "method": {"name": "r²SCAN without spin–orbit coupling, with a core electron lifted to the Fermi level on one atom in a supercell of 80 atoms, and the valence electrons relaxed (ΔSCF). Our own script subtracts the reference crystal's result", "program": "VASP 6.6.1", "known_error": "In our tests on 43 lines of metals it missed the measured shifts by 0.3 eV on average, and Pd's and Pt's in intermetallics were about 0.6 too high."}, "notes": ["A positive shift is a higher binding energy than the reference's. The initial-state part is from the level's depth in the ground state, and the screening part is positive where the hole is screened less well than in the reference. Satellites, vibrations and surfaces are left out.", "The level's depth is from the crystal's own cell, and the screening part from two runs of the supercell with the same settings, with the hole and without. There the hole's atom is a species of its own, and the others may have softer PAW files.", "The reference was calculated at its measured structure."], "values": {"binding_energy_from_the_fermi_level_eV": 178.21, "binding_energy_shift_eV": -0.59, "initial_state_part_eV": -0.67, "screening_part_eV": 0.09, "counted_from": "the Fermi level", "reference_counted_from": "the Fermi level"}, "structure": {"cell": {"a": 3.234, "c": 17.154}, "sites": [["Hf", "1a", 0, 0, 0], ["Hf", "2g", 0, 0, 0.1886], ["Hf", "2g", 0, 0, 0.3764], ["Zr", "1d", 0.5, 0.5, 0.5], ["Ru", "2h", 0.5, 0.5, 0.0941], ["Ru", "2h", 0.5, 0.5, 0.2822]], "relaxed_in": "r²SCAN", "starting_structure": "a calculated one from the Alexandria database"}, "ground_state": {"method": "r²SCAN", "program": "our DFT code", "energy_above_hull_meV_per_atom": 23, "magnetic_order": "none"}, "run_times": {"this_property": ["VASP, r²SCAN ground state with its core levels, 2 runs: 45 s (2 atoms, 5,733 k-points) and 6.5 min (10 atoms, 484 k-points) on 16 vCPUs.", "VASP, r²SCAN ΔSCF core-level binding energy from a ground state and a core-hole run, 2 runs: 9.2 min (36 atoms, 48 k-points) and 51 min (80 atoms, 18 k-points) on 16 vCPUs (AMD EPYC).", "Together these used 18 vCPU-hours.", "Its runs, timed or not, include those on its reference."]}}